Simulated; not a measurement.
{"formula": "Li2BeCl4", "space_group": "I-42m", "property": "band gap", "method": {"name": "HSE06, without phonons or spin–orbit coupling, but for the values that name the coupling", "program": "dft"}, "notes": ["HSE06's band edges were sought on its k-mesh, at points where the ground state's bands lie at or near their edges, and where its own levels pointed to a narrower gap. So a place that symmetry doesn't fix is usually taken from those bands, and is only rough.", "Coordinates of k are in the reciprocal axes of the conventional cell."], "caution": "The crystal's structure or ground state is in some doubt; see the notes after the results.", "structure": {"cell": {"a": 5.647, "c": 9.513}, "sites": [["Li", "4d", 0, 0.5, 0.25], ["Be", "2a", 0, 0, 0], ["Cl", "8i", 0.2118, 0.2118, 0.1184]], "relaxed_in": "r²SCAN", "starting_structure": "a calculated one from the Open Quantum Materials Database"}, "values": {"band_gap_eV": 7.61, "gap_type": "indirect", "valence_top_at": "near k = (0.57, 0, 0)", "conduction_bottom_at": "Γ", "least_direct_gap_eV": 7.7, "least_direct_gap_at": "Γ", "band_gap_with_spin_orbit_eV": 7.61}, "ground_state": {"method": "r²SCAN", "program": "dft", "energy_above_hull_meV_per_atom": 6, "band_gap_eV": 6.93, "magnetic_order": "none"}, "notes_on_the_results": {"notes": ["Spin–orbit coupling doesn't change the gap in r²SCAN on this structure, and so is taken not to change HSE06's.", "The remaining notes are on the crystal's structure and ground state.", "The crystal lies 6 meV per atom above another structure of this formula, one from the Materials Project in space group Pnma."], "on_the_method": {"known_error": "In our tests on 19 halides to which it gave over 6 eV, HSE06 was 2 eV narrower than the measured gap on average."}}, "run_times": {"this_property": ["HSE06 single point with band energies (7 atoms, 32 k-points, bands at 4 k-points): 5 s on 16 vCPUs (Intel Xeon).", "r²SCAN+SOC single point with band energies (7 atoms, 75 k-points, with a search for the band edges over many further k-points): 22 s on 16 vCPUs (Intel Xeon).", "Together these used 7.2 vCPU-minutes.", "Of these, the runs added for a study of the band edges with spin–orbit coupling (methods run: r²SCAN+SOC) used 5.9 vCPU-minutes.", "A calculation may also rest on runs that weren't added for it."]}}